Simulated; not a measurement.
{"formula": "Sr3Pd2Au", "space_group": "Cmmm", "property": "Mössbauer parameters", "of": {"nucleus": "197Au"}, "method": {"name": "r²SCAN", "program": "dft", "known_error": "Those of linear gold(I) were 11 to 38% too small, and those of square-planar gold(III) up to 1.9 mm/s off, most of all where the measured one is near zero."}, "notes": ["Spin–orbit coupling is left out, which can move the gradients at and beside Au. In our tests it moved some heavy elements' by next to nothing, and Bi's in Bi₂Se₃ by over half.", "The line was fitted to shifts from −1.47 to +2.45 mm/s, so one outside that range may be further off."], "structure": {"cell": {"a": 5.301, "b": 15.796, "c": 3.753}, "sites": [["Sr", "2a", 0, 0, 0], ["Sr", "4i", 0, 0.3298, 0], ["Pd", "4j", 0, 0.1661, 0.5], ["Au", "2c", 0.5, 0, 0.5]], "relaxed_in": "r²SCAN", "starting_structure": "a calculated one from the Alexandria database"}, "values": {"sites": {"Au": {"isomer_shift_mm_per_s": null, "quadrupole_splitting_mm_per_s": -0.16, "Vzz_1e21_V_per_m2": -1.38, "asymmetry": 0.73, "Vzz_axis": "along c"}}}, "ground_state": {"method": "r²SCAN", "program": "dft", "energy_above_hull_meV_per_atom": 64, "magnetic_order": "none"}, "notes_on_the_results": {"notes": ["The parameters are for atoms at rest. Velocities are for the γ ray of 77.3 keV. The splitting has the sign of eQVzz, for the ground level's tabulated quadrupole moment Q of +547 mb (Stone, IAEA, INDC(NDS)-0833, 2021).", "At Au the isomer shift comes out as +7.38 mm/s.", "At Au, a coarser mesh of k-points changes the quadrupole splitting by 0.02 mm/s.", "By Löwdin's projections in the DFT code, Au's d orbitals hold 9.70 electrons, and dxy + dx²−y² − (dxz + dyz)/2 − dz² is 0.00, with z along the axis of Vzz. These counts move charge from anions to cations, so they compare only between sites with like neighbours, and to about 0.03 electron. A positive imbalance makes Vzz more positive, but uneven p orbitals, which aren't counted, often outweigh it.", "The isomer shift is against a source in Pt, from the density at the nucleus by a straight line that is fitted to the measured shifts of 12 sites. It misses those by nearly a fifth of their range, so the shift isn't given as a value."]}, "run_times": {"this_property": ["r²SCAN single point with electric field gradients (6 atoms, 2,560 k-points): 2.0 min on 4 vCPUs (Intel Xeon).", "r²SCAN single point with electric field gradients on a coarser k-mesh as a check (6 atoms, 1,188 k-points): 80 s on 4 vCPUs (Intel Xeon).", "r²SCAN single point (6 atoms, 560 k-points): 25 s on 4 vCPUs (AMD EPYC).", "Together these used 15 vCPU-minutes."]}}